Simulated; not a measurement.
{"formula": "Ca2NiWO6", "space_group": "C2/m", "property": "refractive index and optical absorption", "method": {"name": "r²SCAN+U by independent particles, moved to HSE06's gap, without excitons, local fields, phonons or spin–orbit coupling", "program": "dft", "known_error": "We have no test on magnets, and in our tests on 54 other crystals with direct gaps over 1.2 eV, it missed the refractive index measured below the gap by 3% on average."}, "notes": ["In a magnet one shift for all transitions is crude, and those within an ion's own shell, which colour many such crystals, are missing. If p, d or f levels of W form a band edge, spin–orbit coupling mixes them, which can brighten a weak or forbidden transition, though not one that parity forbids, and can shrink the spread between polarisations.", "Spin–orbit coupling, which is left out, narrows the band gap by an estimated 0.10 eV, and may move the onsets by as much.", "The onsets share the error of HSE06's gap. In our tests on 44 magnetic insulators of 3d metals, HSE06 missed the measured gap, mostly an edge of absorption, by 0.7 eV on average, and was usually too wide.", "The remaining notes are on the crystal's structure and ground state.", "In our tests on oxides of divalent Mn or Ni, the gap in r²SCAN with a U was mostly too narrow, by up to 1.8 eV.", "r²SCAN+U can choose the wrong magnetic order, or give one to a crystal that really has none."], "values": {"refractive_index_at_long_wavelengths": 2.14, "electronic_permittivity": 4.58, "refractive_index_at_589_nm": 2.21, "refractive_index_at_589_nm_by_polarisation": {"along b": 2.19, "at 25° from c": 2.21, "at 61° from a": 2.22}, "birefringence_at_long_wavelengths": 0.02, "birefringence_at_589_nm": 0.023, "abbe_number": 23, "onset_of_direct_absorption_at_1_per_μm_eV": 4.33, "onset_above_band_gap_eV": 0.06, "onset_of_direct_absorption_at_10_per_μm_eV": 4.54, "direct_absorption_at_589_nm_per_μm": 0, "efficiency_of_an_ideal_solar_cell_0.5_μm_thick_by_direct_absorption_percent": 0.0}, "structure": {"cell": {"a": 9.445, "b": 5.47, "c": 5.484, "beta": 125.32}, "sites": [["Ca", "4i", 0.2505, 0, 0.7336], ["Ni", "2a", 0, 0, 0], ["W", "2d", 0, 0.5, 0.5], ["O", "4i", 0.2615, 0, 0.1647], ["O", "8j", 0.0529, 0.256, 0.3132]], "relaxed_in": "r²SCAN+U (U = 2.4 eV on Ni and 3 eV on W)", "starting_structure": "a calculated one from the Alexandria database"}, "ground_state": {"method": "r²SCAN+U", "program": "dft", "energy_above_hull_meV_per_atom": 21, "magnetic_order": "antiferromagnetic"}, "notes_on_the_results": {"notes": ["Every transition is moved up by 0.86 eV, which makes the least direct gap 4.27 eV, as in HSE06. That is also its band gap.", "The transition across r²SCAN+U's least direct gap is weak: its Kane energy 2|p|²/m is 0.29 eV, as a mean over polarisations. The first transition at that point whose mean Kane energy is 1 eV or more lies 0.89 eV higher.", "Some polarisation reaches 1 per μm at 4.28 eV, and at 4.48 eV all of them do, a spread of 0.20 eV. The first polarisation lies at 22° from a and the last at 6° from c, 82° apart.", "Up to 11 eV, the mean ε₂, smoothed by 0.1 eV, has peaks of 7.6 at 5.7 eV and 4.8 at 9.3 eV.", "The remaining notes are on the crystal's structure and ground state.", "The crystal lies 21 meV per atom above another structure of this formula, a measured one (COD 7222333) in space group P2_1/c."]}, "run_times": {"this_property": ["HSE06 single point with band energies (20 atoms, 24 k-points, bands at 2 k-points, spin-polarised): 28 s on 16 vCPUs (AMD EPYC).", "r²SCAN+U single point with independent-particle optics (20 atoms, 192 k-points, 182 bands, k·p interpolation between the k-points, spin-polarised): 62 s on 16 vCPUs (AMD EPYC).", "r²SCAN+U single point with independent-particle optics (20 atoms, 192 k-points, 1 k-point for the optics, 70 empty bands, spin-polarised): 21 s on 16 vCPUs (AMD EPYC).", "Together these used 30 vCPU-minutes."]}}